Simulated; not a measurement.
{"formula": "MgBeO2", "space_group": "Pna2_1", "property": "shifts of the vibrations at Γ with pressure", "method": {"name": "harmonic modes at Γ, from force constants by perturbation theory in r²SCAN, in cells with 2% less and more volume, with the shape and atoms relaxed", "program": "The DFT code, with our own scripts for the modes and their slopes", "known_error": "In our tests on 14 insulators without moments, half of 62 measured slopes, all under 10 cm⁻¹ per GPa, were met within 0.4, and nine in ten within 1.1."}, "notes": ["A Grüneisen parameter is −d ln ν/d ln V, and a slope is that times the frequency over the bulk modulus, both at zero pressure and 0 K.", "Polar modes are taken at their transverse frequencies.", "In our tests, two codes' Grüneisen parameters differed by up to 0.15 for lines above 170 cm⁻¹, and mostly by up to 0.4 for those from 90 to 150, and none under 90 was compared.", "The remaining notes are on the crystal's structure and ground state.", "The gap in r²SCAN is typically 20 to 30% too narrow, by our tests."], "structure": {"cell": {"a": 5.135, "b": 6.017, "c": 4.679}, "sites": [["Mg", "4a", 0.099, 0.1213, 0], ["Be", "4a", 0.0703, 0.6247, 0.0152], ["O", "4a", 0.0468, 0.5982, 0.3634], ["O", "4a", 0.1083, 0.1504, 0.4261]], "relaxed_in": "r²SCAN", "starting_structure": "a calculated one from the Alexandria database"}, "values": {"highest_mode_slope_cm-1_per_GPa": 5.3, "highest_mode_gruneisen_parameter": 1.03, "least_gruneisen_parameter_of_modes_from_50_cm-1": -0.29, "modes": [{"frequency_cm-1": 197, "symmetry": "B1", "allowed_in": "Raman and infrared", "gruneisen_parameter": -0.29, "slope_cm-1_per_GPa": -0.3, "kinetic_energy_and_motion": "Mg 47%, O 46%"}, {"frequency_cm-1": 207, "symmetry": "A1", "allowed_in": "Raman and infrared", "gruneisen_parameter": -0.24, "slope_cm-1_per_GPa": -0.3, "kinetic_energy_and_motion": "Mg 65%, O 34%"}, {"frequency_cm-1": 212, "symmetry": "A2", "allowed_in": "Raman", "gruneisen_parameter": -0.23, "slope_cm-1_per_GPa": -0.3, "kinetic_energy_and_motion": "Mg 47%, O 45%"}, {"frequency_cm-1": 236, "symmetry": "A2", "allowed_in": "Raman", "gruneisen_parameter": 0.59, "slope_cm-1_per_GPa": 0.8, "kinetic_energy_and_motion": "Mg 85%"}, {"frequency_cm-1": 290, "symmetry": "A1", "allowed_in": "Raman and infrared", "gruneisen_parameter": -0.03, "slope_cm-1_per_GPa": -0.1, "kinetic_energy_and_motion": "O 48%, Mg 46%"}, {"frequency_cm-1": 299, "symmetry": "B2", "allowed_in": "Raman and infrared", "gruneisen_parameter": 0.5, "slope_cm-1_per_GPa": 0.9, "kinetic_energy_and_motion": "Mg 47%, O 43%"}, {"frequency_cm-1": 304, "symmetry": "B1", "allowed_in": "Raman and infrared", "gruneisen_parameter": 0.49, "slope_cm-1_per_GPa": 0.9, "kinetic_energy_and_motion": "Mg 65%, O 26%"}, {"frequency_cm-1": 336, "symmetry": "B2", "allowed_in": "Raman and infrared", "gruneisen_parameter": 0.81, "slope_cm-1_per_GPa": 1.6, "kinetic_energy_and_motion": "Mg 93%"}, {"frequency_cm-1": 338, "symmetry": "A2", "allowed_in": "Raman", "gruneisen_parameter": 0.3, "slope_cm-1_per_GPa": 0.6, "kinetic_energy_and_motion": "O 55%, Mg 37%"}, {"frequency_cm-1": 370, "symmetry": "A1", "allowed_in": "Raman and infrared", "gruneisen_parameter": 1.26, "slope_cm-1_per_GPa": 2.8, "kinetic_energy_and_motion": "Mg 60%, O 34%"}, {"frequency_cm-1": 394, "symmetry": "A1", "allowed_in": "Raman and infrared", "gruneisen_parameter": 0.83, "slope_cm-1_per_GPa": 2.0, "kinetic_energy_and_motion": "O 60%, Mg 24%, Be 16%"}, {"frequency_cm-1": 403, "symmetry": "B1", "allowed_in": "Raman and infrared", "gruneisen_parameter": 1.0, "slope_cm-1_per_GPa": 2.4, "kinetic_energy_and_motion": "O 57%, Mg 31%"}, {"frequency_cm-1": 415, "symmetry": "A2", "allowed_in": "Raman", "gruneisen_parameter": 0.7, "slope_cm-1_per_GPa": 1.7, "kinetic_energy_and_motion": "O 58%, Mg 24%, Be 18%"}, {"frequency_cm-1": 431, "symmetry": "A2", "allowed_in": "Raman", "gruneisen_parameter": 1.08, "slope_cm-1_per_GPa": 2.8, "kinetic_energy_and_motion": "O 69%, Mg 20%"}, {"frequency_cm-1": 443, "symmetry": "B1", "allowed_in": "Raman and infrared", "gruneisen_parameter": 1.03, "slope_cm-1_per_GPa": 2.7, "kinetic_energy_and_motion": "O 64%, Mg 25%"}, {"frequency_cm-1": 445, "symmetry": "B2", "allowed_in": "Raman and infrared", "gruneisen_parameter": 0.98, "slope_cm-1_per_GPa": 2.6, "kinetic_energy_and_motion": "O 56%, Mg 41%"}, {"frequency_cm-1": 464, "symmetry": "B2", "allowed_in": "Raman and infrared", "gruneisen_parameter": 1.1, "slope_cm-1_per_GPa": 3.1, "kinetic_energy_and_motion": "O 74%, Mg 20%"}, {"frequency_cm-1": 468, "symmetry": "A2", "allowed_in": "Raman", "gruneisen_parameter": 1.43, "slope_cm-1_per_GPa": 4.0, "kinetic_energy_and_motion": "O 60%, Mg 38%"}, {"frequency_cm-1": 502, "symmetry": "B1", "allowed_in": "Raman and infrared", "gruneisen_parameter": 1.64, "slope_cm-1_per_GPa": 5.0, "kinetic_energy_and_motion": "O 56%, Mg 31%"}, {"frequency_cm-1": 521, "symmetry": "A1", "allowed_in": "Raman and infrared", "gruneisen_parameter": 1.47, "slope_cm-1_per_GPa": 4.6, "kinetic_energy_and_motion": "O 75%, Mg 23%"}, {"frequency_cm-1": 532, "symmetry": "B1", "allowed_in": "Raman and infrared", "gruneisen_parameter": 1.69, "slope_cm-1_per_GPa": 5.4, "kinetic_energy_and_motion": "O 57%, Mg 40%"}, {"frequency_cm-1": 536, "symmetry": "A1", "allowed_in": "Raman and infrared", "gruneisen_parameter": 1.58, "slope_cm-1_per_GPa": 5.1, "kinetic_energy_and_motion": "O 86%"}, {"frequency_cm-1": 550, "symmetry": "B2", "allowed_in": "Raman and infrared", "gruneisen_parameter": 2.41, "slope_cm-1_per_GPa": 8.0, "kinetic_energy_and_motion": "O 69%, Be 28%; stretches Be–O"}, {"frequency_cm-1": 552, "symmetry": "B2", "allowed_in": "Raman and infrared", "gruneisen_parameter": 1.44, "slope_cm-1_per_GPa": 4.8, "kinetic_energy_and_motion": "O 60%, Mg 36%"}, {"frequency_cm-1": 557, "symmetry": "A1", "allowed_in": "Raman and infrared", "gruneisen_parameter": 1.83, "slope_cm-1_per_GPa": 6.1, "kinetic_energy_and_motion": "Be 54%, O 38%; stretches Be–O"}, {"frequency_cm-1": 560, "symmetry": "B1", "allowed_in": "Raman and infrared", "gruneisen_parameter": 2.83, "slope_cm-1_per_GPa": 9.5, "kinetic_energy_and_motion": "Be 61%, O 32%; stretches Be–O"}, {"frequency_cm-1": 568, "symmetry": "A2", "allowed_in": "Raman", "gruneisen_parameter": 1.56, "slope_cm-1_per_GPa": 5.3, "kinetic_energy_and_motion": "O 91%"}, {"frequency_cm-1": 576, "symmetry": "A2", "allowed_in": "Raman", "gruneisen_parameter": 1.39, "slope_cm-1_per_GPa": 4.8, "kinetic_energy_and_motion": "O 73%, Mg 17%"}, {"frequency_cm-1": 583, "symmetry": "A1", "allowed_in": "Raman and infrared", "gruneisen_parameter": 1.65, "slope_cm-1_per_GPa": 5.8, "kinetic_energy_and_motion": "O 59%, Mg 24%, Be 17%"}, {"frequency_cm-1": 593, "symmetry": "B2", "allowed_in": "Raman and infrared", "gruneisen_parameter": 1.41, "slope_cm-1_per_GPa": 5.0, "kinetic_energy_and_motion": "O 79%, Mg 16%"}, {"frequency_cm-1": 596, "symmetry": "A1", "allowed_in": "Raman and infrared", "gruneisen_parameter": 0.93, "slope_cm-1_per_GPa": 3.3, "kinetic_energy_and_motion": "O 82%"}, {"frequency_cm-1": 615, "symmetry": "A2", "allowed_in": "Raman", "gruneisen_parameter": 1.3, "slope_cm-1_per_GPa": 4.8, "kinetic_energy_and_motion": "O 63%, Be 24%"}, {"frequency_cm-1": 621, "symmetry": "B2", "allowed_in": "Raman and infrared", "gruneisen_parameter": 0.89, "slope_cm-1_per_GPa": 3.3, "kinetic_energy_and_motion": "O 64%, Be 32%"}, {"frequency_cm-1": 625, "symmetry": "B1", "allowed_in": "Raman and infrared", "gruneisen_parameter": 1.0, "slope_cm-1_per_GPa": 3.8, "kinetic_energy_and_motion": "O 73%, Be 20%"}, {"frequency_cm-1": 658, "symmetry": "B1", "allowed_in": "Raman and infrared", "gruneisen_parameter": 0.95, "slope_cm-1_per_GPa": 3.8, "kinetic_energy_and_motion": "O 92%"}, {"frequency_cm-1": 689, "symmetry": "B2", "allowed_in": "Raman and infrared", "gruneisen_parameter": 1.47, "slope_cm-1_per_GPa": 6.1, "kinetic_energy_and_motion": "Be 52%, O 48%; stretches Be–O"}, {"frequency_cm-1": 693, "symmetry": "A2", "allowed_in": "Raman", "gruneisen_parameter": 1.37, "slope_cm-1_per_GPa": 5.7, "kinetic_energy_and_motion": "Be 80%; stretches Be–O"}, {"frequency_cm-1": 705, "symmetry": "A1", "allowed_in": "Raman and infrared", "gruneisen_parameter": 1.24, "slope_cm-1_per_GPa": 5.3, "kinetic_energy_and_motion": "Be 92%; stretches Be–O"}, {"frequency_cm-1": 719, "symmetry": "A1", "allowed_in": "Raman and infrared", "gruneisen_parameter": 1.76, "slope_cm-1_per_GPa": 7.6, "kinetic_energy_and_motion": "Be 71%, O 29%; stretches Be–O"}, {"frequency_cm-1": 720, "symmetry": "A2", "allowed_in": "Raman", "gruneisen_parameter": 1.71, "slope_cm-1_per_GPa": 7.4, "kinetic_energy_and_motion": "Be 72%, O 27%; stretches Be–O"}, {"frequency_cm-1": 728, "symmetry": "B2", "allowed_in": "Raman and infrared", "gruneisen_parameter": 1.02, "slope_cm-1_per_GPa": 4.5, "kinetic_energy_and_motion": "Be 69%, O 30%; stretches Be–O"}, {"frequency_cm-1": 761, "symmetry": "B1", "allowed_in": "Raman and infrared", "gruneisen_parameter": 1.14, "slope_cm-1_per_GPa": 5.2, "kinetic_energy_and_motion": "Be 79%, O 17%; stretches Be–O"}, {"frequency_cm-1": 777, "symmetry": "A2", "allowed_in": "Raman", "gruneisen_parameter": 1.09, "slope_cm-1_per_GPa": 5.1, "kinetic_energy_and_motion": "Be 64%, O 30%; stretches Be–O"}, {"frequency_cm-1": 786, "symmetry": "B2", "allowed_in": "Raman and infrared", "gruneisen_parameter": 1.04, "slope_cm-1_per_GPa": 4.9, "kinetic_energy_and_motion": "Be 76%, O 22%; stretches Be–O"}, {"frequency_cm-1": 854, "symmetry": "B1", "allowed_in": "Raman and infrared", "gruneisen_parameter": 1.03, "slope_cm-1_per_GPa": 5.3, "kinetic_energy_and_motion": "Be 68%, O 30%; stretches Be–O"}], "bulk_modulus_GPa": 166, "percent_change_of_axes_for_1_percent_of_volume": {"a": 0.38, "b": 0.26, "c": 0.37}}, "ground_state": {"method": "r²SCAN", "program": "dft", "energy_above_hull_meV_per_atom": 103, "magnetic_order": "none"}, "notes_on_the_results": {"notes": ["A separate calculation of its harmonic spectrum, by frozen waves, found no imaginary mode at its own wavevectors."]}, "run_times": {"this_property": ["r²SCAN relaxation in a fixed cell, 8 runs (16 atoms, 240 k-points): from 10 s (1 step) to 22 s (4 steps) on 16 vCPUs (AMD EPYC), summing to 2.0 min.", "r²SCAN DFPT Γ-point phonons with their ground state, 3 runs (16 atoms, 72 k-points): 28 to 31 s each on 16 vCPUs (Intel Xeon), summing to 88 s.", "Together these used 55 vCPU-minutes."]}}